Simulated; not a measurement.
{"formula": "ZnInAsTe", "space_group": "R3m", "property": "point defect", "of": {"defect": "Te vacancy"}, "method": {"name": "HSE06 supercell at one k-point, with the atoms held where r²SCAN+rVV10 left them after a search in PBEsol, and corrected for its size", "program": "VASP 6.6.1, with our DFT code for the band gap and the permittivities, and pydefect 0.10.1 for the correction", "known_error": "Seven anion vacancies' levels were 0.5 eV from measured ones on average."}, "notes": ["Charges from +2 to 0 were calculated, in a supercell of 48 atoms whose images lie 11.4 Å apart. There, at one mean-value k-point, away from Γ, VASP relaxed eight defect structures with PBEsol, and then, with r²SCAN+rVV10, the best at each charge that the defect held. A relaxation stops, often at its first step in the second functional, once it is predicted to gain under 4 meV more in the first or 8 meV in the second, and that gain is counted. One that runs out of steps may have up to 50 meV left. The size correction (after Kumagai and Oba) uses a static permittivity of 12.9.", "Only the nearest neighbours are listed, so longer bonds may be left out.", "The remaining notes are on the crystal's structure and ground state.", "Without spin–orbit coupling, a narrow gap in r²SCAN+rVV10 of a compound of Sb, Te, Hg or Tl can be too wide as well as too narrow.", "With spin–orbit coupling a gap in r²SCAN+rVV10 is usually too narrow, so it needn't be nearer the real one than the gap without."], "caution": "Some of these results are doubtful; see the notes after them.", "structure": {"cell": {"a": 4.303, "c": 21.095}, "sites": [["Zn", "3a", 0, 0, 0], ["In", "3a", 0, 0, 0.4875], ["As", "3a", 0, 0, 0.1149], ["Te", "3a", 0, 0, 0.6227]], "relaxed_in": "r²SCAN+rVV10", "starting_structure": "a calculated one, made by putting other elements into a structure from the Materials Project or the Crystallography Open Database and relaxing it with the learned potential PET-OMat"}, "values": {"host_band_gap_eV": 1.01, "stable_charges": [2, 0], "further_charges_may_be_stable": true, "transition_levels": [{"charges": "+2/0", "above_valence_band_eV": 0.76, "below_conduction_band_eV": 0.26}]}, "ground_state": {"method": "r²SCAN+rVV10", "program": "our DFT code", "energy_above_hull_meV_per_atom": 10, "magnetic_order": "none"}, "notes_on_the_results": {"notes": ["VASP then ran HSE06 on three of the defect's structures and on the perfect cell, with the atoms held. Those are the states that were stable in r²SCAN or might become so, and the hybrid hasn't tested any other charge. The valence-band top is the perfect cell's highest level, moved by r²SCAN's step from its k-point to the true top, and the gap of 1.0 eV is HSE06's by our DFT code. These values leave out spin–orbit coupling, which narrows the ground state's gap by 0.19 eV.", "As the Fermi level rises through the gap, the defect's charge goes from +2 to 0. (+2/0) lies 0.76 eV above the valence-band top and 0.26 eV below the conduction-band bottom. It takes more than one electron at once (negative U), and there the charge +1 lies 0.17 eV higher. No negative state was found to be stable in the gap.", "Counting from the valence-band top, the study from r²SCAN+rVV10's energies, in the same gap, has (+2/0) at 0.59 eV.", "At a charge of +2, its 3 nearest Zn (at first 2.65 Å away) move about 0.5 Å outwards, and its nearest In (at first 2.85 Å away) moves about 0.45 Å outwards. At a charge of 0, one In atom nearby moves 1.1 Å towards the site, and then has 3 As at 2.85 to 2.88 Å.", "No run was made at a negative charge, since the search stops where PBEsol shows no level of the defect's own for more electrons, so such a state isn't ruled out.", "The study in r²SCAN has these doubts, which the hybrid hasn't tested. With the Fermi level at the conduction-band bottom, As on Te's site and a distant vacancy of As together cost 0.5 eV less, so there this vacancy may turn into such a pair."]}, "run_times": {"this_property": ["Our DFT code, r²SCAN single point, 2 runs (4 atoms): 5 s (108 k-points) and 6 s (392 k-points) on 4 vCPUs.", "Our DFT code, r²SCAN single point with band energies, 5 runs (4 atoms, 196 k-points): from 7 s (bands at 4 k-points) to 19 s (bands at 150 k-points) on 4 vCPUs, summing to 52 s.", "Our DFT code, HSE06 single point with band energies (4 atoms, 196 k-points, bands at 2 k-points): 53 s on 16 vCPUs (AMD EPYC).", "Our DFT code, r²SCAN DFPT Γ-point phonons, permittivity and Born charges with their ground state (4 atoms, 392 k-points, further k-points of its own for the field's response): 73 s on 16 vCPUs (AMD EPYC).", "pydefect, finite-size charge corrections, 10 runs: 2 to 3 s each on 4 vCPUs, summing to 23 s.", "Its runs, timed or not, include those on the perfect crystal, and the semilocal search for the defect's structures."]}}